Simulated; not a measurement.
{"formula": "BaCaGa4O8", "space_group": "Imm2", "property": "piezoelectric response", "method": {"name": "r²SCAN, from the Berry phases and stresses of strained cells, the Born charges and the vibrations at Γ, at 0 K", "program": "dft", "known_error": "In our tests of r²SCAN on three crystals like wurtzite, d₃₃ was 2 to 20% from the measured one, and a soft crystal's coefficients, or those whose electrons' and atoms' parts largely cancel, can be much further off."}, "notes": ["The coefficients are the independent ones of one domain, in Voigt's notation, with x along a and y in the plane of a and b. e is for a held strain, and d for a free crystal.", "The remaining notes are on the crystal's structure and ground state.", "The gap in r²SCAN is typically 20 to 30% too narrow, by our tests."], "values": {"largest_longitudinal_e_C_per_m2": 1.22, "largest_longitudinal_d_pC_per_N": 10.6, "largest_shear_d_pC_per_N": 12.3, "size_of_hydrostatic_d_pC_per_N": 3.3, "largest_longitudinal_g_mV_m_per_N": 94.4, "largest_thickness_coupling_k2_percent": 8.8, "largest_shear_thickness_coupling_k2_percent": 5.7, "largest_clamped_film_e31f_C_per_m2": 0.69, "largest_harvesting_figure_GPa": 4.4, "e_C_per_m2": {"e15": 0.28, "e24": -0.02, "e31": 0.12, "e32": 0.18, "e33": -1.22}, "d_pC_per_N": {"d15": 6.7, "d24": -0.6, "d31": 3.4, "d32": 3.9, "d33": -10.6}, "elastic_constants_GPa": {"C11": 147, "C12": 52.1, "C13": 55.2, "C22": 182, "C23": 65.8, "C33": 156, "C44": 43.3, "C55": 41.3, "C66": 37.3}}, "structure": {"cell": {"a": 8.236, "b": 9.186, "c": 5.158}, "sites": [["Ba", "2a", 0, 0, 0], ["Ca", "2b", 0, 0.5, 0.4208], ["Ga", "8e", 0.2084, 0.3326, 0.9496], ["O", "4c", 0.1925, 0, 0.5633], ["O", "4d", 0, 0.3262, 0.0786], ["O", "8e", 0.2047, 0.3345, 0.5917]], "relaxed_in": "r²SCAN", "starting_structure": "a measured one from the Crystallography Open Database"}, "ground_state": {"method": "r²SCAN", "program": "dft", "energy_above_hull_meV_per_atom": 0, "magnetic_order": "none"}, "notes_on_the_results": {"notes": ["The longitudinal e is largest in size along c, at −1.22 C/m². Of that, +0.45 comes from the electrons with the atoms held, and −1.67 from the atoms' shifts.", "A plate's most nearly longitudinal thickness vibration has a coupling k² of up to 8.8%, with the plate's normal along c. Along it, the static permittivity with the cell held is 11.1, and the stiffness against stretching is 156 GPa. A shear thickness vibration's k² is up to 5.7%, with the normal along (x, y, z) = (0.45, 0.36, 0.81).", "In a film that its substrate holds in the plane, the transverse coefficient e₃₁,f, which is the charge on its faces for a stretch in the plane, is up to 0.69 C/m² in size, with the film's normal along c. The harvesting figure e₃₁,f²/ε is up to 4.4 GPa, with the normal along c, where the film's relative permittivity is 12.2.", "In size, the largest longitudinal d is 10.6 pC/N, along c. The largest voltage coefficient g of a plate with electrodes on its faces, which is d over the free crystal's permittivity, both along its normal, is 94.4 mV m/N, along c. The largest shear coefficient of any cut is 12.3 pC/N in size, with the field along (x, y, z) = (0.53, 0.00, 0.85), and the shear in a plane that contains the field. The hydrostatic coefficient, which is the polarisation that an equal pressure on all sides gives, is 3.3 pC/N in size. For a field along the polar axis, in whichever sense gives the larger result, the least of the three principal strain coefficients is −3.9 pC/N."]}, "run_times": {"this_property": ["r²SCAN DFPT Γ-point phonons, permittivity and Born charges with their ground state (14 atoms, 45 k-points, 96-point k-mesh for the field's response in a reduced basis): 7.9 min on 16 vCPUs (Intel Xeon).", "r²SCAN single point with Berry-phase polarisation, 7 runs (14 atoms, 5×5×5 k-mesh): 35 to 82 s each on 4 vCPUs (Intel Xeon), summing to 6.1 min.", "Together these used 2.5 vCPU-hours."]}}